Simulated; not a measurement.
{"formula": "HfZrZn4", "space_group": "Immm", "property": "relaxed structure and formation energy", "method": {"name": "r²SCAN", "program": "dft", "known_error": "On alloys and other crystals with few anions or none in our tests, it missed measured formation enthalpies by 0.05 eV per atom and volumes by 1.5% on average. Its competing phases and elements may have used any of our builds. Put on one zero, their energies agreed within 0.13 meV per atom in nine of ten, but about one magnetic run in fifty ended in another state."}, "notes": ["A learned potential took the relaxation's first steps, and DFT finished it. No distortion of lower symmetry was looked for, except any that an order of spins or orbitals brings, so the crystal may be unstable against one.", "The values with spin–orbit coupling rest on a further run, with no atom moved. All the others leave it out.", "The hull is built from a list of measured and predicted phases of these elements, in the same method. Most of those were relaxed by a learned potential and then loosely by DFT, which in a few left the potential's cell as it was.", "In our tests the cohesive energies of 22 transition metals missed by 0.4 eV per atom on average, and a compound carries its elements' errors in proportion.", "The states at the Fermi level are averaged over about 0.1 eV.", "The formation energy is relative to hcp Hf, ω-Zr (lower in r²SCAN than its usual form) and hcp Zn.", "Our list of phases has no other structure of this formula, so none was compared."], "structure": {"cell": {"a": 4.267, "b": 6.365, "c": 7.402}, "sites": [["Hf", "2a", 0, 0, 0], ["Zr", "2d", 0.5, 0, 0.5], ["Zn", "8l", 0, 0.2575, 0.3333]], "relaxed_in": "r²SCAN", "before_relaxation": {"source": "a calculated one from the Alexandria database", "space_group": "Immm", "cell": {"a": 4.324, "b": 6.352, "c": 7.505}, "sites": [["Hf", "2a", 0, 0, 0], ["Zr", "2d", 0.5, 0, 0.5], ["Zn", "8l", 0, 0.2558, 0.3334]]}}, "values": {"formation_energy_eV_per_atom": -0.316, "energy_above_hull_meV_per_atom": 15, "cohesive_energy_eV_per_atom": 3.31, "band_gap_eV": 0.0, "states_at_fermi_level_per_eV_per_atom": 0.57, "unenhanced_sommerfeld_coefficient_mJ_per_K2_per_mol_of_atoms": 1.35, "density_g_per_cm3": 8.78, "volume_Å3_per_atom": 16.75, "magnetic_order": "none", "formation_energy_with_spin_orbit_eV_per_atom": -0.316, "band_gap_with_spin_orbit_eV": 0.0, "states_at_fermi_level_with_spin_orbit_per_eV_per_atom": 0.57, "dimensions_of_bonding": 3, "is_polar": false, "nearest_neighbours_Å": {"Zn–Zn": 2.47, "Hf–Zn": 2.91, "Zr–Zn": 2.91}, "neighbours": {"Hf": "12 Zn (8 at 2.91 and 4 at 2.96 Å) and 2 Zr at 3.18 Å", "Zr": "12 Zn (4 at 2.91 and 8 at 2.96 Å) and 2 Hf at 3.18 Å", "Zn": "4 Zn (3 at 2.47 and 1 at 3.09 Å), 3 Hf (2 at 2.91 and 1 at 2.96 Å) and 3 Zr (1 at 2.91 and 2 at 2.96 Å)"}, "lowest_mixture_of_other_formulas": [{"formula": "HfZn2", "space_group": "Fd-3m", "share_of_atoms": 0.5, "formation_energy_eV_per_atom": -0.288, "structure_is_from": "the Materials Project"}, {"formula": "ZrZn2", "space_group": "Fd-3m", "share_of_atoms": 0.5, "formation_energy_eV_per_atom": -0.374, "structure_is_from": "the Materials Project"}], "energy_above_that_mixture_meV_per_atom": 15}, "notes_on_the_results": {"notes": ["The relaxed crystal is itself among the listed phases, one from Alexandria.", "No lower state came from starting with parallel or opposed spins."]}, "run_times": {"relaxation_and_ground_state": ["The learned potential PET-MAD, first guess at the structure, which DFT may not use (6 atoms): 13 s on 4 vCPUs (AMD EPYC).", "r²SCAN single point, 8 runs: from 9 s (6 atoms, 384 k-points, light settings) to 26 s (12 atoms, 180 k-points, spin-polarised, light settings) on 4 vCPUs (AMD EPYC), summing to 2.1 min.", "r²SCAN single point, 3 runs (12 atoms, 192 k-points, spin-polarised, light settings): 13 to 18 s each on 16 vCPUs (AMD EPYC), summing to 46 s.", "r²SCAN relaxation (6 atoms, 360 k-points, 6 steps): 20 s on 4 vCPUs (AMD EPYC).", "r²SCAN single point with band energies (6 atoms, 500 k-points, bands at 348 k-points): 8 s on 16 vCPUs (AMD EPYC).", "r²SCAN single point with density of states (6 atoms, 192 k-points, 1,536-point k-mesh for the density of states): 18 s on 4 vCPUs (AMD EPYC).", "r²SCAN+SOC single point with density of states (6 atoms, 192 k-points, 1,536-point k-mesh for the density of states): 21 s on 16 vCPUs (AMD EPYC).", "Together these used 32 vCPU-minutes."]}}